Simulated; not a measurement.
{"formula": "KFe(SeO4)2", "space_group": "C2/m", "property": "refractive index and optical absorption", "method": {"name": "r²SCAN+U by independent particles, moved to HSE06's gap, without excitons, local fields, phonons or spin–orbit coupling", "program": "dft", "known_error": "We have no test on magnets, and in our tests on 54 other crystals with direct gaps over 1.2 eV, it missed the refractive index measured below the gap by 3% on average."}, "notes": ["In a magnet one shift for all transitions is crude, and those within an ion's own shell, which colour many such crystals, are missing.", "The onsets share the error of HSE06's gap. In our tests on 44 magnetic insulators of 3d metals, HSE06 missed the measured gap, mostly an edge of absorption, by 0.7 eV on average, and was usually too wide.", "The remaining notes are on the crystal's structure and ground state.", "In our tests on oxides, the gap in r²SCAN with a U missed measured ones by 0.5 eV on average, and was about as often too wide as too narrow.", "r²SCAN+U can choose the wrong magnetic order, or give one to a crystal that really has none."], "values": {"refractive_index_at_long_wavelengths": 1.75, "electronic_permittivity": 3.07, "refractive_index_at_589_nm": 1.79, "birefringence_at_long_wavelengths": 0.013, "birefringence_at_589_nm": 0.008, "abbe_number": 25, "onset_of_direct_absorption_at_1_per_μm_eV": 4.11, "onset_above_band_gap_eV": 0.26, "onset_of_direct_absorption_at_10_per_μm_eV": 4.32, "direct_absorption_at_589_nm_per_μm": 0, "efficiency_of_an_ideal_solar_cell_0.5_μm_thick_by_direct_absorption_percent": 0.0}, "structure": {"cell": {"a": 8.351, "b": 5.448, "c": 7.949, "beta": 95.47}, "sites": [["K", "2a", 0, 0, 0], ["Fe", "2c", 0, 0, 0.5], ["Se", "4i", 0.3749, 0, 0.7025], ["O", "4i", 0.2367, 0, 0.5399], ["O", "4i", 0.3099, 0, 0.8872], ["O", "8j", 0.0097, 0.2545, 0.3153]], "relaxed_in": "r²SCAN+U (U = 2.5 eV on Fe)", "starting_structure": "a calculated one, made by putting other elements into a structure from the Materials Project or the Crystallography Open Database and relaxing it with the learned potential PET-OMat"}, "ground_state": {"method": "r²SCAN+U", "program": "dft", "energy_above_hull_meV_per_atom": 0, "magnetic_order": "antiferromagnetic"}, "notes_on_the_results": {"notes": ["Every transition is moved up by 1.12 eV, which makes the least direct gap 3.86 eV, as in HSE06. That is also its band gap, to within 0.02 eV.", "The transition across r²SCAN+U's least direct gap is forbidden or nearly so: its Kane energy 2|p|²/m is under 0.01 eV. No transition at that point up to 3.0 eV higher has a mean Kane energy of 1 eV.", "Some polarisation reaches 1 per μm at 4.02 eV, and at 4.15 eV all of them do, a spread of 0.13 eV. The first polarisation lies at 45° from a and the last at 37° from c, 51° apart.", "Up to 11 eV, the mean ε₂, smoothed by 0.1 eV, has 5 peaks, of which the lowest in energy and the most prominent are 1.9 at 4.5 eV, 1.7 at 6.2 eV, 2.2 at 7.7 eV and 3.6 at 10.0 eV."]}, "run_times": {"this_property": ["HSE06 single point with band energies (24 atoms, 30 k-points, bands at 6 k-points, spin-polarised): 60 s on 16 vCPUs (AMD EPYC).", "r²SCAN+U single point with independent-particle optics (24 atoms, 120 k-points, 191 bands, k·p interpolation between the k-points, spin-polarised): 1.8 min on 16 vCPUs (AMD EPYC).", "r²SCAN+U single point with independent-particle optics (24 atoms, 120 k-points, 1 k-point for the optics, 49 empty bands, spin-polarised): 88 s on 16 vCPUs (AMD EPYC).", "Together these used 69 vCPU-minutes."]}}